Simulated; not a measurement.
{"formula": "Tl2IrBr2Cl4", "space_group": "C2/m", "property": "plasma frequency and Fermi velocity", "method": {"name": "r²SCAN+rVV10", "program": "Our DFT code and BoltzTraP2 26.3.1", "known_error": "In our tests on 28 metals, its plasma frequencies missed the measured ones by 13% in the median and were mostly too high, most of all in the magnets Fe and FeSn, at 1.7 and 2.6 times the measured."}, "notes": ["BoltzTraP2 interpolated the bands from 270 irreducible k-points. The sums over the Fermi surface are at 300 K, without spin–orbit coupling. The plasma frequency is Drude's, unscreened. All electrons are taken to have one mean free path λ, which isn't calculated. Correlations that make electrons heavier are left out.", "These are the figures of the magnetic order that is given, and can change much with that order.", "The remaining notes are on the crystal's structure and ground state.", "Without a U, r²SCAN+rVV10 can turn an insulating oxide or halide with moments into a metal.", "r²SCAN+rVV10 can give a metal moments that are too large, or that the real one lacks, and can choose the wrong order."], "caution": "The crystal's structure or ground state is in some doubt; see the notes after the results.", "structure": {"cell": {"a": 12.088, "b": 6.88, "c": 6.902, "beta": 125.02}, "sites": [["Tl", "4i", 0.2486, 0, 0.7612], ["Ir", "2a", 0, 0, 0], ["Br", "4i", 0.2481, 0, 0.2712], ["Cl", "8j", 0.0105, 0.2384, 0.7728]], "relaxed_in": "r²SCAN+rVV10", "starting_structure": "a calculated one from the Alexandria database"}, "values": {"plasma_frequency_eV": 1.44, "rms_fermi_velocity_1e5_m_per_s": 1.84, "resistivity_times_mean_free_path_1e-16_ohm_m2": 45.7, "lowest_plasma_frequency_eV": 1.39, "highest_plasma_frequency_eV": 1.49, "resistivity_times_mean_free_path_along_best_axis_1e-16_ohm_m2": 44.5, "resistivity_times_mean_free_path_along_worst_axis_1e-16_ohm_m2": 47.5, "spin_polarisation_of_current_percent": -100}, "ground_state": {"method": "r²SCAN+rVV10", "program": "our DFT code", "energy_above_hull_meV_per_atom": 4, "magnetic_order": "ferromagnetic"}, "repeats": [{"of": "a sum over the Fermi surface", "report": ["Fermi surface at 300 K, on the structure that our DFT code relaxed, by BoltzTraP2 on VASP's bands in r²SCAN+rVV10 without spin–orbit coupling.", "The plasma frequency is 1.48 eV along b, 1.45 at 12° from c and 1.38 at 12° from the normal to the bc plane, with a root mean square of 1.44. The root-mean-square velocity is 1.83 × 10⁵ m/s.", "With one mean free path for all electrons, the resistivity times that path is 44.4 × 10⁻¹⁶ Ω m² along b, 45.4 normal to the ab plane and 47.7 along a, with a harmonic mean of 45.8.", "The mean plasma frequency is 0.03 eV for the majority spin and 1.44 eV for the minority spin, which add in squares. In this sum the two have 0.00 and 0.62 states per eV and atom. With one relaxation time, the current's spin polarisation is 100%, in favour of the minority spin.", "Each run chooses its own uniform k-mesh, which here has 960 points, so part of any difference from another run may be the mesh's."], "run_times": {"this_calculation": ["BoltzTraP2, band interpolation and Boltzmann transport, 2 runs (9 atoms, 6 bands): 3 s (88 irreducible k-points) and 3 s (270 irreducible k-points) on 4 vCPUs (AMD EPYC)."]}}], "notes_on_the_results": {"notes": ["The plasma frequency is 1.49 eV along b, 1.46 at 12° from c and 1.39 at 12° from the normal to the bc plane, with a root mean square of 1.44.", "The resistivity times λ is 44.5 × 10⁻¹⁶ Ω m² along b, 45.2 normal to the ab plane and 47.5 along a, with a harmonic mean of 45.7.", "The mean plasma frequency is 0.03 eV for the majority spin and 1.44 eV for the minority spin, which add in squares. In these sums the two spins have 0.00 and 0.61 states per eV and atom. With one relaxation time, the current's spin polarisation is 100%, in favour of the minority spin.", "The remaining notes are on the crystal's structure and ground state.", "The moments vanish in a run with spin–orbit coupling, so the magnetic order that is given may exist only without it."]}, "run_times": {"this_property": ["Our DFT code, r²SCAN+rVV10 single point with band energies, 3 runs (9 atoms, 384 k-points, spin-polarised): from 22 s (bands at 320 k-points) to 50 s (bands at 270 k-points) on 16 vCPUs, summing to 1.9 min.", "BoltzTraP2, band interpolation and Boltzmann transport, 2 runs (9 atoms, 6 bands): 3 s (88 irreducible k-points) and 4 s (270 irreducible k-points) on 4 vCPUs (AMD EPYC).", "Together these used 31 vCPU-minutes."]}}